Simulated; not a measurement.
{"formula": "LaZn2Al6", "space_group": "P4/mmm", "property": "Bader charges", "method": {"name": "r²SCAN, with Bader's analysis of the density", "program": "our DFT code", "known_error": "In our tests on over 100 crystals, our DFT code's and VASP's mean charges of an element differed by 0.01 e in the median, and by about 0.3 e at most, in perchlorates, where our DFT code's match a calculation with all the electrons."}, "notes": ["Sites are numbered by element in the order of the structure's list, and are given only where an element's atoms differ by 0.05 e or more.", "A Bader charge is not an oxidation state: in a salt it's usually smaller, and in an alloy it also counts how the atoms share the space.", "Our own script averages the atoms' charges, and gives any maximum of the density on a bond between two like atoms of a non-metal or metalloid to those atoms.", "Electrons between the atoms, as in an electride, count as an atom's unless the density has a maximum there."], "structure": {"cell": {"a": 4.113, "c": 9.675}, "sites": [["La", "1a", 0, 0, 0], ["Zn", "2h", 0.5, 0.5, 0.13], ["Al", "1b", 0, 0, 0.5], ["Al", "1d", 0.5, 0.5, 0.5], ["Al", "4i", 0, 0.5, 0.2951]], "relaxed_in": "r²SCAN", "starting_structure": "a calculated one from the Alexandria database"}, "values": {"mean_charges_e": {"La": 1.38, "Zn": -1.23, "Al": 0.18}, "charges_of_unlike_sites_e": {"Al1": 0.06, "Al2": 0.08, "Al3": 0.23}, "mean_basin_volumes_Å3": {"La": 22.7, "Zn": 21.5, "Al": 16.3}}, "ground_state": {"method": "r²SCAN", "program": "our DFT code", "energy_above_hull_meV_per_atom": 85, "magnetic_order": "none"}, "run_times": {"this_property": ["Our DFT code, r²SCAN single point with Bader charges (9 atoms, 576 k-points): 17 s on 4 vCPUs (AMD EPYC)."]}}